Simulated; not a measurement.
{"series": "Ions by the loss of Cl from SeClX, in the gas", "what_changes": "the ligand X", "about": "These values are gathered from the members' own records, and the series may have further members that aren't given here. A pair of members is compared in the methods that have both. The methods disagree on it if two put it in opposite orders, each by more than any stated margin, and it's otherwise too close to tell if one is within that margin. Signs are counted likewise. A percentage is null where the mean size is within the margin. Agreement between methods doesn't show that they're right.", "quantities": [{"quantity": "the threshold at 0 K of dissociative attachment, with the electron on what is lost, in eV", "methods_and_checks": ["A threshold is the least energy that an electron has to bring for the parts at rest, with no barrier or resonance calculated, and a negative one means that the step gives out energy. Single points in PySCF, in a triple-zeta basis with diffuse functions (quadruple zeta for CCSD(T)), on ωB97X-D3(BJ) structures, with a shared spin–orbit shift and, unless the value is vertical, zero-point energy. A member may never have been made. Each ion has the lowest form that any start reached. Other isomers weren't searched for, and may lie lower. Thresholds of attachment aren't checked against measurements."], "members": [{"member": "e⁻ + SeHCl → SeH + Cl⁻ (X = H)", "ωB97M-V": -1.09, "PBE0-D3(BJ)": -0.97, "r²SCAN-D4": -1.04, "B2GP-PLYP-D3(BJ)": -1.1, "CCSD(T)": -1.07}, {"member": "e⁻ + SeMeCl → SeMe + Cl⁻ (X = Me)", "ωB97M-V": -0.97, "PBE0-D3(BJ)": -0.86, "r²SCAN-D4": -0.93, "B2GP-PLYP-D3(BJ)": -0.97, "CCSD(T)": -0.94}, {"member": "e⁻ + SeEtCl → SeEt + Cl⁻ (X = Et)", "ωB97M-V": -0.91, "PBE0-D3(BJ)": -0.8, "r²SCAN-D4": -0.87, "B2GP-PLYP-D3(BJ)": -0.9, "CCSD(T)": -0.88}, {"member": "e⁻ + Se(iPr)Cl → Se(iPr) + Cl⁻ (X = iPr, isopropyl)", "ωB97M-V": -0.88, "PBE0-D3(BJ)": -0.77, "r²SCAN-D4": -0.84, "B2GP-PLYP-D3(BJ)": -0.87, "CCSD(T)": -0.85}, {"member": "e⁻ + Se(tBu)Cl → Se(tBu) + Cl⁻ (X = tBu, tert-butyl)", "ωB97M-V": -0.84, "PBE0-D3(BJ)": -0.73, "r²SCAN-D4": -0.8, "B2GP-PLYP-D3(BJ)": -0.83, "CCSD(T)": -0.81}, {"member": "e⁻ + Se(CF3)Cl → Se(CF3) + Cl⁻ (X = CF3, trifluoromethyl)", "ωB97M-V": -1.0, "PBE0-D3(BJ)": -0.89, "r²SCAN-D4": -0.94, "B2GP-PLYP-D3(BJ)": -1.0, "CCSD(T)": -0.97}, {"member": "e⁻ + Se(vinyl)Cl → Se(vinyl) + Cl⁻ (X = vinyl, vinyl)", "ωB97M-V": -1.06, "PBE0-D3(BJ)": -0.95, "r²SCAN-D4": -1.03, "B2GP-PLYP-D3(BJ)": -1.02, "CCSD(T)": -1.01}, {"member": "e⁻ + SePhCl → SePh + Cl⁻ (X = Ph)", "ωB97M-V": -1.1, "PBE0-D3(BJ)": -1.02, "r²SCAN-D4": -1.1, "B2GP-PLYP-D3(BJ)": -1.03, "CCSD(T)": -1.05}, {"member": "e⁻ + Se(SiH3)Cl → Se(SiH3) + Cl⁻ (X = SiH3, silyl)", "ωB97M-V": -1.06, "PBE0-D3(BJ)": -0.95, "r²SCAN-D4": -1.03, "B2GP-PLYP-D3(BJ)": -1.04, "CCSD(T)": -1.02}, {"member": "e⁻ + Se(SiMe3)Cl → Se(SiMe3) + Cl⁻ (X = SiMe3, trimethylsilyl)", "ωB97M-V": -0.96, "PBE0-D3(BJ)": -0.85, "r²SCAN-D4": -0.94, "B2GP-PLYP-D3(BJ)": -0.94, "CCSD(T)": -0.93}, {"member": "e⁻ + SeCl2 → SeCl + Cl⁻ (X = Cl)", "ωB97M-V": -1.13, "PBE0-D3(BJ)": -1.01, "r²SCAN-D4": -1.06, "B2GP-PLYP-D3(BJ)": -1.12, "CCSD(T)": -1.09}, {"member": "e⁻ + SeCl(NCO) → Se(NCO) + Cl⁻ (X = NCO, isocyanato)", "ωB97M-V": -1.11, "PBE0-D3(BJ)": -1.0, "r²SCAN-D4": -1.05, "B2GP-PLYP-D3(BJ)": -1.1, "CCSD(T)": -1.06}, {"member": "e⁻ + SeCl(NH2) → Se(NH2) + Cl⁻ (X = NH2, amido)", "ωB97M-V": -1.03, "PBE0-D3(BJ)": -0.92, "r²SCAN-D4": -0.97, "B2GP-PLYP-D3(BJ)": -1.03, "CCSD(T)": -0.98}, {"member": "e⁻ + SeCl(NHMe) → Se(NHMe) + Cl⁻ (X = NHMe, methylamido)", "ωB97M-V": -1.02, "PBE0-D3(BJ)": -0.92, "r²SCAN-D4": -0.97, "B2GP-PLYP-D3(BJ)": -1.02, "CCSD(T)": -0.97}, {"member": "e⁻ + SeCl(NHtBu) → Se(NHtBu) + Cl⁻ (X = NHtBu, tert-butylamido)", "ωB97M-V": -1.04, "PBE0-D3(BJ)": -0.93, "r²SCAN-D4": -0.99, "B2GP-PLYP-D3(BJ)": -1.03, "CCSD(T)": -0.99}, {"member": "e⁻ + SeCl(NMe2) → Se(NMe2) + Cl⁻ (X = NMe2, dimethylamido)", "ωB97M-V": -1.03, "PBE0-D3(BJ)": -0.95, "r²SCAN-D4": -1.0, "B2GP-PLYP-D3(BJ)": -1.03, "CCSD(T)": -0.97}, {"member": "e⁻ + SeCl(NEtMe) → Se(NEtMe) + Cl⁻ (X = NEtMe, ethylmethylamido)", "ωB97M-V": -1.03, "PBE0-D3(BJ)": -0.94, "r²SCAN-D4": -0.99, "B2GP-PLYP-D3(BJ)": -1.03, "CCSD(T)": -0.98}, {"member": "e⁻ + SeCl(NEt2) → Se(NEt2) + Cl⁻ (X = NEt2, diethylamido)", "ωB97M-V": -1.04, "PBE0-D3(BJ)": -0.95, "r²SCAN-D4": -1.01, "B2GP-PLYP-D3(BJ)": -1.05, "CCSD(T)": -1.0}, {"member": "e⁻ + SeCl(NiPr2) → Se(NiPr2) + Cl⁻ (X = NiPr2, diisopropylamido)", "ωB97M-V": -1.07, "PBE0-D3(BJ)": -0.98, "r²SCAN-D4": -1.04, "B2GP-PLYP-D3(BJ)": -1.08, "CCSD(T)": -1.03}, {"member": "e⁻ + SeCl(OMe) → Se(OMe) + Cl⁻ (X = OMe, methoxo)", "ωB97M-V": -0.95, "PBE0-D3(BJ)": -0.83, "r²SCAN-D4": -0.88, "B2GP-PLYP-D3(BJ)": -0.94, "CCSD(T)": -0.9}, {"member": "e⁻ + SeCl(OEt) → Se(OEt) + Cl⁻ (X = OEt, ethoxo)", "ωB97M-V": -0.94, "PBE0-D3(BJ)": -0.83, "r²SCAN-D4": -0.88, "B2GP-PLYP-D3(BJ)": -0.93, "CCSD(T)": -0.89}, {"member": "e⁻ + SeCl(OiPr) → Se(OiPr) + Cl⁻ (X = OiPr, isopropoxo)", "ωB97M-V": -0.96, "PBE0-D3(BJ)": -0.85, "r²SCAN-D4": -0.89, "B2GP-PLYP-D3(BJ)": -0.96, "CCSD(T)": -0.91}, {"member": "e⁻ + SeCl(OtBu) → Se(OtBu) + Cl⁻ (X = OtBu, tert-butoxo)", "ωB97M-V": -0.96, "PBE0-D3(BJ)": -0.85, "r²SCAN-D4": -0.9, "B2GP-PLYP-D3(BJ)": -0.95, "CCSD(T)": -0.91}, {"member": "e⁻ + SeCl(OSiMe3) → Se(OSiMe3) + Cl⁻ (X = OSiMe3, trimethylsiloxo)", "ωB97M-V": -0.95, "PBE0-D3(BJ)": -0.83, "r²SCAN-D4": -0.88, "B2GP-PLYP-D3(BJ)": -0.94, "CCSD(T)": -0.9}, {"member": "e⁻ + SeCl(SH) → Se(SH) + Cl⁻ (X = SH, sulfanyl)", "ωB97M-V": -1.2, "PBE0-D3(BJ)": -1.1, "r²SCAN-D4": -1.17, "B2GP-PLYP-D3(BJ)": -1.2, "CCSD(T)": -1.17}, {"member": "e⁻ + SeCl(SMe) → Se(SMe) + Cl⁻ (X = SMe, methanethiolato)", "ωB97M-V": -1.21, "PBE0-D3(BJ)": -1.13, "r²SCAN-D4": -1.2, "B2GP-PLYP-D3(BJ)": -1.22, "CCSD(T)": -1.19}], "agreement": {"margin": 0.05, "all methods": {"on_each_member's_sign": {"agree": 26, "disagree": 0}, "on_each_pair's_order": {"agree": 196, "disagree": 1, "too_close_to_tell": 128}}, "PBE0-D3(BJ) against ωB97M-V": {"on_each_member's_sign": {"agree": 26, "disagree": 0}, "on_each_pair's_order": {"agree": 222, "disagree": 0, "too_close_to_tell": 103}, "mean_difference": 0.105, "mean_absolute_difference_as_percent_of_the_mean_size": 10.3, "mean_absolute_difference_in_changes_between_members_as_percent_of_their_mean_size": 12.7}, "r²SCAN-D4 against ωB97M-V": {"on_each_member's_sign": {"agree": 26, "disagree": 0}, "on_each_pair's_order": {"agree": 212, "disagree": 0, "too_close_to_tell": 113}, "mean_difference": 0.0438, "mean_absolute_difference_as_percent_of_the_mean_size": 4.3, "mean_absolute_difference_in_changes_between_members_as_percent_of_their_mean_size": 21.2}, "B2GP-PLYP-D3(BJ) against ωB97M-V": {"on_each_member's_sign": {"agree": 26, "disagree": 0}, "on_each_pair's_order": {"agree": 217, "disagree": 0, "too_close_to_tell": 108}, "mean_difference": 0.00808, "mean_absolute_difference_as_percent_of_the_mean_size": 1.1, "mean_absolute_difference_in_changes_between_members_as_percent_of_their_mean_size": 15.5}, "CCSD(T) against ωB97M-V": {"on_each_member's_sign": {"agree": 26, "disagree": 0}, "on_each_pair's_order": {"agree": 215, "disagree": 0, "too_close_to_tell": 110}, "mean_difference": 0.0412, "mean_absolute_difference_as_percent_of_the_mean_size": 4.0, "mean_absolute_difference_in_changes_between_members_as_percent_of_their_mean_size": 11.9}}}, {"quantity": "the threshold at 0 K of dissociative ionisation, in eV", "methods_and_checks": ["A threshold is the least energy that an electron has to bring for the parts at rest, with no barrier or resonance calculated, and a negative one means that the step gives out energy. Single points in PySCF, in a triple-zeta basis with diffuse functions (quadruple zeta for CCSD(T)), on ωB97X-D3(BJ) structures, with a shared spin–orbit shift and, unless the value is vertical, zero-point energy. A member may never have been made. Each ion has the lowest form that any start reached. Other isomers weren't searched for, and may lie lower. The check that follows covers only the members that are marked as within it. On 16 measured thresholds of dissociative ionisation (of halomethanes, three hydrides and three carbonyls), ωB97M-V is off by a mean of 0.25 eV (2.1%), which passes the limit of 3% that was set beforehand, as do its trends."], "members": [{"member": "e⁻ + SeHCl → SeH⁺ + Cl + 2 e⁻ (X = H)", "ωB97M-V": 12.27, "PBE0-D3(BJ)": 12.33, "r²SCAN-D4": 12.35, "B2GP-PLYP-D3(BJ)": 12.13, "CCSD(T)": 12.2}, {"member": "e⁻ + SeMeCl → SeMe⁺ + Cl + 2 e⁻ (X = Me)", "ωB97M-V": 11.46, "PBE0-D3(BJ)": 11.46, "r²SCAN-D4": 11.45, "B2GP-PLYP-D3(BJ)": 11.35, "CCSD(T)": 11.45}, {"member": "e⁻ + Se(iPr)Cl → Se(iPr)⁺ + Cl + 2 e⁻ (X = iPr, isopropyl)", "ωB97M-V": 11.24, "PBE0-D3(BJ)": 11.21, "r²SCAN-D4": 11.19, "B2GP-PLYP-D3(BJ)": 11.13, "CCSD(T)": 11.23}, {"member": "e⁻ + Se(tBu)Cl → Se(tBu)⁺ + Cl + 2 e⁻ (X = tBu, tert-butyl)", "ωB97M-V": 11.14, "PBE0-D3(BJ)": 11.09, "r²SCAN-D4": 11.09, "B2GP-PLYP-D3(BJ)": 11.03, "CCSD(T)": 11.14}, {"member": "e⁻ + Se(CF3)Cl → Se(CF3)⁺ + Cl + 2 e⁻ (X = CF3, trifluoromethyl)", "ωB97M-V": 12.54, "PBE0-D3(BJ)": 12.51, "r²SCAN-D4": 12.51, "B2GP-PLYP-D3(BJ)": 12.43, "CCSD(T)": 12.5}, {"member": "e⁻ + Se(vinyl)Cl → Se(vinyl)⁺ (rearranged) + Cl + 2 e⁻ (X = vinyl, vinyl)", "note": "Se(vinyl)⁺ has 1 new Se–C contact at a bonding distance (2.01 Å). So this value isn't comparable with an intact ion's. The triplet of Se(vinyl)⁺ lies too close to its singlet to be sure of its spin.", "ωB97M-V": 11.08, "PBE0-D3(BJ)": 11.06, "r²SCAN-D4": 11.03, "B2GP-PLYP-D3(BJ)": 10.93, "CCSD(T)": 10.96}, {"member": "e⁻ + SePhCl → SePh⁺ + Cl + 2 e⁻ (X = Ph)", "ωB97M-V": 10.73, "PBE0-D3(BJ)": 10.65, "r²SCAN-D4": 10.58, "B2GP-PLYP-D3(BJ)": 10.67, "CCSD(T)": 10.78}, {"member": "e⁻ + Se(SiH3)Cl → Se(SiH3)⁺ + Cl + 2 e⁻ (X = SiH3, silyl)", "ωB97M-V": 11.61, "PBE0-D3(BJ)": 11.65, "r²SCAN-D4": 11.66, "B2GP-PLYP-D3(BJ)": 11.51, "CCSD(T)": 11.59}, {"member": "e⁻ + Se(SiMe3)Cl → Se(SiMe3)⁺ + Cl + 2 e⁻ (X = SiMe3, trimethylsilyl)", "ωB97M-V": 11.05, "PBE0-D3(BJ)": 11.04, "r²SCAN-D4": 11.02, "B2GP-PLYP-D3(BJ)": 10.96, "CCSD(T)": 11.06}, {"member": "e⁻ + SeCl2 → SeCl⁺ + Cl + 2 e⁻ (X = Cl)", "ωB97M-V": 11.79, "PBE0-D3(BJ)": 11.79, "r²SCAN-D4": 11.75, "B2GP-PLYP-D3(BJ)": 11.66, "CCSD(T)": 11.76}, {"member": "e⁻ + SeCl(NCO) → Se(NCO)⁺ + Cl + 2 e⁻ (X = NCO, isocyanato)", "ωB97M-V": 11.52, "PBE0-D3(BJ)": 11.5, "r²SCAN-D4": 11.46, "B2GP-PLYP-D3(BJ)": 11.41, "CCSD(T)": 11.55}, {"member": "e⁻ + SeCl(NH2) → Se(NH2)⁺ + Cl + 2 e⁻ (X = NH2, amido)", "note": "In ωB97M-V, Se(NH2)⁺ is a mixture of spins (⟨S²⟩ is 0.27, against 0.00 for a pure singlet), and no energy is corrected for that.", "ωB97M-V": 11.09, "PBE0-D3(BJ)": 11.19, "r²SCAN-D4": 11.21, "B2GP-PLYP-D3(BJ)": 11.04, "CCSD(T)": 11.02}, {"member": "e⁻ + SeCl(NHMe) → Se(NHMe)⁺ + Cl + 2 e⁻ (X = NHMe, methylamido)", "ωB97M-V": 10.66, "PBE0-D3(BJ)": 10.76, "r²SCAN-D4": 10.73, "B2GP-PLYP-D3(BJ)": 10.51, "CCSD(T)": 10.51}, {"member": "e⁻ + SeCl(NHtBu) → Se(NHtBu)⁺ + Cl + 2 e⁻ (X = NHtBu, tert-butylamido)", "ωB97M-V": 10.32, "PBE0-D3(BJ)": 10.37, "r²SCAN-D4": 10.33, "B2GP-PLYP-D3(BJ)": 10.14, "CCSD(T)": 10.17}, {"member": "e⁻ + SeCl(NMe2) → Se(NMe2)⁺ + Cl + 2 e⁻ (X = NMe2, dimethylamido)", "ωB97M-V": 10.31, "PBE0-D3(BJ)": 10.37, "r²SCAN-D4": 10.35, "B2GP-PLYP-D3(BJ)": 10.13, "CCSD(T)": 10.14}, {"member": "e⁻ + SeCl(NEtMe) → Se(NEtMe)⁺ + Cl + 2 e⁻ (X = NEtMe, ethylmethylamido)", "ωB97M-V": 10.18, "PBE0-D3(BJ)": 10.22, "r²SCAN-D4": 10.19, "B2GP-PLYP-D3(BJ)": 10.0, "CCSD(T)": 10.02}, {"member": "e⁻ + SeCl(NEt2) → Se(NEt2)⁺ + Cl + 2 e⁻ (X = NEt2, diethylamido)", "ωB97M-V": 10.06, "PBE0-D3(BJ)": 10.09, "r²SCAN-D4": 10.05, "B2GP-PLYP-D3(BJ)": 9.88, "CCSD(T)": 9.92}, {"member": "e⁻ + SeCl(NiPr2) → Se(NiPr2)⁺ + Cl + 2 e⁻ (X = NiPr2, diisopropylamido)", "ωB97M-V": 9.86, "PBE0-D3(BJ)": 9.89, "r²SCAN-D4": 9.83, "B2GP-PLYP-D3(BJ)": 9.64, "CCSD(T)": 9.69}, {"member": "e⁻ + SeCl(OMe) → Se(OMe)⁺ + Cl + 2 e⁻ (X = OMe, methoxo)", "ωB97M-V": 11.37, "PBE0-D3(BJ)": 11.38, "r²SCAN-D4": 11.34, "B2GP-PLYP-D3(BJ)": 11.22, "CCSD(T)": 11.36}, {"member": "e⁻ + SeCl(OEt) → Se(OEt)⁺ + Cl + 2 e⁻ (X = OEt, ethoxo)", "ωB97M-V": 11.2, "PBE0-D3(BJ)": 11.18, "r²SCAN-D4": 11.14, "B2GP-PLYP-D3(BJ)": 11.05, "CCSD(T)": 11.21}, {"member": "e⁻ + SeCl(OiPr) → Se(OiPr)⁺ + Cl + 2 e⁻ (X = OiPr, isopropoxo)", "ωB97M-V": 11.02, "PBE0-D3(BJ)": 11.0, "r²SCAN-D4": 10.94, "B2GP-PLYP-D3(BJ)": 10.85, "CCSD(T)": 11.03}, {"member": "e⁻ + SeCl(OtBu) → Se(OtBu)⁺ + Cl + 2 e⁻ (X = OtBu, tert-butoxo)", "ωB97M-V": 10.85, "PBE0-D3(BJ)": 10.82, "r²SCAN-D4": 10.74, "B2GP-PLYP-D3(BJ)": 10.67, "CCSD(T)": 10.86}, {"member": "e⁻ + SeCl(OSiMe3) → Se(OSiMe3)⁺ + Cl + 2 e⁻ (X = OSiMe3, trimethylsiloxo)", "ωB97M-V": 10.69, "PBE0-D3(BJ)": 10.64, "r²SCAN-D4": 10.61, "B2GP-PLYP-D3(BJ)": 10.55, "CCSD(T)": 10.71}, {"member": "e⁻ + SeCl(SH) → Se(SH)⁺ + Cl + 2 e⁻ (X = SH, sulfanyl)", "note": "The methods disagree on the spin of Se(SH)⁺: the singlet is lower in ωB97M-V, by up to 0.02 eV. The relaxed Se(SH)⁺ is taken as the triplet in every method.", "ωB97M-V": 11.47, "PBE0-D3(BJ)": 11.48, "r²SCAN-D4": 11.44, "B2GP-PLYP-D3(BJ)": 11.35, "CCSD(T)": 11.45}, {"member": "e⁻ + SeCl(SMe) → Se(SMe)⁺ + Cl + 2 e⁻ (X = SMe, methanethiolato)", "note": "In the reference determinant of CCSD(T), Se(SMe)⁺ is a mixture of spins (⟨S²⟩ is 0.41, against 0.00 for a pure singlet), which makes CCSD(T) less sure.", "ωB97M-V": 10.88, "PBE0-D3(BJ)": 10.92, "r²SCAN-D4": 10.88, "B2GP-PLYP-D3(BJ)": 10.74, "CCSD(T)": 10.78}], "agreement": {"margin": 0.05, "all methods": {"on_each_member's_sign": {"agree": 25, "disagree": 0}, "on_each_pair's_order": {"agree": 275, "disagree": 6, "too_close_to_tell": 19}}, "PBE0-D3(BJ) against ωB97M-V": {"on_each_member's_sign": {"agree": 25, "disagree": 0}, "on_each_pair's_order": {"agree": 282, "disagree": 1, "too_close_to_tell": 17}, "mean_difference": 0.0084, "mean_absolute_difference_as_percent_of_the_mean_size": 0.3, "mean_absolute_difference_in_changes_between_members_as_percent_of_their_mean_size": 7.2}, "r²SCAN-D4 against ωB97M-V": {"on_each_member's_sign": {"agree": 25, "disagree": 0}, "on_each_pair's_order": {"agree": 282, "disagree": 2, "too_close_to_tell": 16}, "mean_difference": -0.0208, "mean_absolute_difference_as_percent_of_the_mean_size": 0.5, "mean_absolute_difference_in_changes_between_members_as_percent_of_their_mean_size": 9.2}, "B2GP-PLYP-D3(BJ) against ωB97M-V": {"on_each_member's_sign": {"agree": 25, "disagree": 0}, "on_each_pair's_order": {"agree": 285, "disagree": 0, "too_close_to_tell": 15}, "mean_difference": -0.136, "mean_absolute_difference_as_percent_of_the_mean_size": 1.2, "mean_absolute_difference_in_changes_between_members_as_percent_of_their_mean_size": 6.2}, "CCSD(T) against ωB97M-V": {"on_each_member's_sign": {"agree": 25, "disagree": 0}, "on_each_pair's_order": {"agree": 284, "disagree": 1, "too_close_to_tell": 15}, "mean_difference": -0.052, "mean_absolute_difference_as_percent_of_the_mean_size": 0.6, "mean_absolute_difference_in_changes_between_members_as_percent_of_their_mean_size": 11.1}}}, {"quantity": "the threshold at 0 K of dissociative attachment, with the electron on what remains, in eV", "methods_and_checks": ["A threshold is the least energy that an electron has to bring for the parts at rest, with no barrier or resonance calculated, and a negative one means that the step gives out energy. Single points in PySCF, in a triple-zeta basis with diffuse functions (quadruple zeta for CCSD(T)), on ωB97X-D3(BJ) structures, with a shared spin–orbit shift and, unless the value is vertical, zero-point energy. A member may never have been made. Each ion has the lowest form that any start reached. Other isomers weren't searched for, and may lie lower. Thresholds of attachment aren't checked against measurements."], "members": [{"member": "e⁻ + SeHCl → SeH⁻ + Cl (X = H)", "ωB97M-V": 0.42, "PBE0-D3(BJ)": 0.47, "r²SCAN-D4": 0.41, "B2GP-PLYP-D3(BJ)": 0.35, "CCSD(T)": 0.33}, {"member": "e⁻ + SeMeCl → SeMe⁻ + Cl (X = Me)", "ωB97M-V": 0.96, "PBE0-D3(BJ)": 1.02, "r²SCAN-D4": 0.99, "B2GP-PLYP-D3(BJ)": 0.89, "CCSD(T)": 0.86}, {"member": "e⁻ + Se(iPr)Cl → Se(iPr)⁻ + Cl (X = iPr, isopropyl)", "ωB97M-V": 0.9, "PBE0-D3(BJ)": 0.96, "r²SCAN-D4": 0.91, "B2GP-PLYP-D3(BJ)": 0.83, "CCSD(T)": 0.78}, {"member": "e⁻ + Se(tBu)Cl → Se(tBu)⁻ + Cl (X = tBu, tert-butyl)", "ωB97M-V": 0.89, "PBE0-D3(BJ)": 0.97, "r²SCAN-D4": 0.91, "B2GP-PLYP-D3(BJ)": 0.83, "CCSD(T)": 0.77}, {"member": "e⁻ + Se(CF3)Cl → Se(CF3)⁻ + Cl (X = CF3, trifluoromethyl)", "ωB97M-V": -0.32, "PBE0-D3(BJ)": -0.22, "r²SCAN-D4": -0.26, "B2GP-PLYP-D3(BJ)": -0.39, "CCSD(T)": -0.4}, {"member": "e⁻ + Se(vinyl)Cl → Se(vinyl)⁻ + Cl (X = vinyl, vinyl)", "ωB97M-V": 0.52, "PBE0-D3(BJ)": 0.57, "r²SCAN-D4": 0.52, "B2GP-PLYP-D3(BJ)": 0.44, "CCSD(T)": 0.43}, {"member": "e⁻ + SePhCl → SePh⁻ + Cl (X = Ph)", "ωB97M-V": 0.31, "PBE0-D3(BJ)": 0.34, "r²SCAN-D4": 0.26, "B2GP-PLYP-D3(BJ)": 0.23, "CCSD(T)": 0.21}, {"member": "e⁻ + Se(SiH3)Cl → Se(SiH3)⁻ + Cl (X = SiH3, silyl)", "ωB97M-V": -0.06, "PBE0-D3(BJ)": -0.03, "r²SCAN-D4": -0.11, "B2GP-PLYP-D3(BJ)": -0.11, "CCSD(T)": -0.16}, {"member": "e⁻ + Se(SiMe3)Cl → Se(SiMe3)⁻ + Cl (X = SiMe3, trimethylsilyl)", "ωB97M-V": 0.24, "PBE0-D3(BJ)": 0.3, "r²SCAN-D4": 0.22, "B2GP-PLYP-D3(BJ)": 0.16, "CCSD(T)": 0.09}, {"member": "e⁻ + SeCl2 → SeCl⁻ + Cl (X = Cl)", "ωB97M-V": 0.06, "PBE0-D3(BJ)": 0.17, "r²SCAN-D4": 0.18, "B2GP-PLYP-D3(BJ)": 0.02, "CCSD(T)": -0.01}, {"member": "e⁻ + SeCl(NCO) → Se(NCO)⁻ + Cl (X = NCO, isocyanato)", "ωB97M-V": -0.07, "PBE0-D3(BJ)": 0.01, "r²SCAN-D4": 0.07, "B2GP-PLYP-D3(BJ)": -0.15, "CCSD(T)": -0.17}, {"member": "e⁻ + SeCl(NH2) → Se(NH2)⁻ + Cl (X = NH2, amido)", "ωB97M-V": 1.24, "PBE0-D3(BJ)": 1.34, "r²SCAN-D4": 1.33, "B2GP-PLYP-D3(BJ)": 1.18, "CCSD(T)": 1.13}, {"member": "e⁻ + SeCl(NHMe) → Se(NHMe)⁻ + Cl (X = NHMe, methylamido)", "ωB97M-V": 1.23, "PBE0-D3(BJ)": 1.33, "r²SCAN-D4": 1.32, "B2GP-PLYP-D3(BJ)": 1.19, "CCSD(T)": 1.13}, {"member": "e⁻ + SeCl(NHtBu) → Se(NHtBu)⁻ + Cl (X = NHtBu, tert-butylamido)", "ωB97M-V": 1.18, "PBE0-D3(BJ)": 1.3, "r²SCAN-D4": 1.29, "B2GP-PLYP-D3(BJ)": 1.16, "CCSD(T)": 1.07}, {"member": "e⁻ + SeCl(NMe2) → Se(NMe2)⁻ + Cl (X = NMe2, dimethylamido)", "ωB97M-V": 1.15, "PBE0-D3(BJ)": 1.26, "r²SCAN-D4": 1.25, "B2GP-PLYP-D3(BJ)": 1.12, "CCSD(T)": 1.06}, {"member": "e⁻ + SeCl(NEtMe) → Se(NEtMe)⁻ + Cl (X = NEtMe, ethylmethylamido)", "ωB97M-V": 1.11, "PBE0-D3(BJ)": 1.23, "r²SCAN-D4": 1.21, "B2GP-PLYP-D3(BJ)": 1.09, "CCSD(T)": 1.01}, {"member": "e⁻ + SeCl(NEt2) → Se(NEt2)⁻ + Cl (X = NEt2, diethylamido)", "ωB97M-V": 1.07, "PBE0-D3(BJ)": 1.19, "r²SCAN-D4": 1.17, "B2GP-PLYP-D3(BJ)": 1.05, "CCSD(T)": 0.97}, {"member": "e⁻ + SeCl(NiPr2) → Se(NiPr2)⁻ + Cl (X = NiPr2, diisopropylamido)", "ωB97M-V": 1.21, "PBE0-D3(BJ)": 1.33, "r²SCAN-D4": 1.34, "B2GP-PLYP-D3(BJ)": 1.21, "CCSD(T)": 1.13}, {"member": "e⁻ + SeCl(OMe) → Se(OMe)⁻ + Cl (X = OMe, methoxo)", "ωB97M-V": 0.83, "PBE0-D3(BJ)": 0.92, "r²SCAN-D4": 0.93, "B2GP-PLYP-D3(BJ)": 0.79, "CCSD(T)": 0.77}, {"member": "e⁻ + SeCl(OEt) → Se(OEt)⁻ + Cl (X = OEt, ethoxo)", "ωB97M-V": 0.83, "PBE0-D3(BJ)": 0.93, "r²SCAN-D4": 0.94, "B2GP-PLYP-D3(BJ)": 0.8, "CCSD(T)": 0.76}, {"member": "e⁻ + SeCl(OiPr) → Se(OiPr)⁻ + Cl (X = OiPr, isopropoxo)", "ωB97M-V": 0.82, "PBE0-D3(BJ)": 0.93, "r²SCAN-D4": 0.94, "B2GP-PLYP-D3(BJ)": 0.79, "CCSD(T)": 0.76}, {"member": "e⁻ + SeCl(OtBu) → Se(OtBu)⁻ + Cl (X = OtBu, tert-butoxo)", "ωB97M-V": 0.86, "PBE0-D3(BJ)": 0.96, "r²SCAN-D4": 0.97, "B2GP-PLYP-D3(BJ)": 0.83, "CCSD(T)": 0.78}, {"member": "e⁻ + SeCl(OSiMe3) → Se(OSiMe3)⁻ + Cl (X = OSiMe3, trimethylsiloxo)", "ωB97M-V": 0.62, "PBE0-D3(BJ)": 0.76, "r²SCAN-D4": 0.74, "B2GP-PLYP-D3(BJ)": 0.59, "CCSD(T)": 0.53}, {"member": "e⁻ + SeCl(SH) → Se(SH)⁻ + Cl (X = SH, sulfanyl)", "ωB97M-V": 0.46, "PBE0-D3(BJ)": 0.56, "r²SCAN-D4": 0.57, "B2GP-PLYP-D3(BJ)": 0.42, "CCSD(T)": 0.37}, {"member": "e⁻ + SeCl(SMe) → Se(SMe)⁻ + Cl (X = SMe, methanethiolato)", "ωB97M-V": 0.57, "PBE0-D3(BJ)": 0.68, "r²SCAN-D4": 0.68, "B2GP-PLYP-D3(BJ)": 0.52, "CCSD(T)": 0.47}], "agreement": {"margin": 0.05, "all methods": {"on_each_member's_sign": {"agree": 22, "disagree": 1, "too_close_to_tell": 2}, "on_each_pair's_order": {"agree": 265, "disagree": 0, "too_close_to_tell": 35}}, "PBE0-D3(BJ) against ωB97M-V": {"on_each_member's_sign": {"agree": 23, "disagree": 0, "too_close_to_tell": 2}, "on_each_pair's_order": {"agree": 269, "disagree": 0, "too_close_to_tell": 31}, "mean_difference": 0.09, "mean_absolute_difference_as_percent_of_the_mean_size": 12.5, "mean_absolute_difference_in_changes_between_members_as_percent_of_their_mean_size": 6.5}, "r²SCAN-D4 against ωB97M-V": {"on_each_member's_sign": {"agree": 24, "disagree": 1}, "on_each_pair's_order": {"agree": 266, "disagree": 0, "too_close_to_tell": 34}, "mean_difference": 0.07, "mean_absolute_difference_as_percent_of_the_mean_size": 11.2, "mean_absolute_difference_in_changes_between_members_as_percent_of_their_mean_size": 12.4}, "B2GP-PLYP-D3(BJ) against ωB97M-V": {"on_each_member's_sign": {"agree": 24, "disagree": 0, "too_close_to_tell": 1}, "on_each_pair's_order": {"agree": 271, "disagree": 0, "too_close_to_tell": 29}, "mean_difference": -0.0476, "mean_absolute_difference_as_percent_of_the_mean_size": 6.6, "mean_absolute_difference_in_changes_between_members_as_percent_of_their_mean_size": 5.1}, "CCSD(T) against ωB97M-V": {"on_each_member's_sign": {"agree": 24, "disagree": 0, "too_close_to_tell": 1}, "on_each_pair's_order": {"agree": 273, "disagree": 0, "too_close_to_tell": 27}, "mean_difference": -0.0944, "mean_absolute_difference_as_percent_of_the_mean_size": 13.2, "mean_absolute_difference_in_changes_between_members_as_percent_of_their_mean_size": 4.2}}}]}